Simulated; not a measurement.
{"formula": "Li3US4", "space_group": "P2/c", "property": "relaxed structure and formation energy", "method": {"name": "r²SCAN", "program": "dft", "known_error": "On compounds of Pa to Cm in our tests, with or without rVV10, it missed over 50 measured formation enthalpies by 0.07 to 0.08 eV per atom and 147 volumes by 2.2% on average. Its competing phases and elements may have used any of our builds. Put on one zero, their energies agreed within 0.13 meV per atom in nine of ten, but about one magnetic run in fifty ended in another state."}, "notes": ["A learned potential took the relaxation's first steps, and DFT finished it. No distortion of lower symmetry was looked for, except any that an order of spins or orbitals brings, so the crystal may be unstable against one.", "The values with spin–orbit coupling rest on a further run, with no atom moved and the spins started along c. All the others leave it out. With Pa to Cm we haven't tested the coupling's effect on the formation energy against measurement, and it can differ much between functionals and between programs.", "The hull is built from a list of measured and predicted phases of these elements, in the same method. Most of those were relaxed by a learned potential and then loosely by DFT, which in a few left the potential's cell as it was.", "In our tests the cohesive energies of Th to Cm missed by up to 1 eV per atom.", "A label such as Li1 counts that element's sites, in the structure's order.", "The formation energy is relative to bcc Li, α-U and orthorhombic S₈.", "A partly filled 5f shell has several states in r²SCAN, and a calculation can end in one that is up to 0.1 eV per atom above the lowest, with another gap and another ranking of the magnetic orders.", "The moments on uranium are the spins alone, without the orbital moment, which opposes the spin and is usually as large or larger. The real moments on uranium, and their order, may be quite different, or they may vanish.", "Uranium has no stable isotope, so this crystal is radioactive.", "Its gap is called direct or indirect in the zone of the magnetic cell, which is twice as large as the crystal's primitive cell and folds its bands. r²SCAN puts the filled 5f levels of uranium too high and the empty ones too low, so the real gap may be much wider than r²SCAN's.", "With spin–orbit coupling a gap in r²SCAN is usually too narrow, so it needn't be nearer the real one than the gap without.", "r²SCAN can choose the wrong magnetic order, or give one to a crystal that really has none."], "values": {"formation_energy_eV_per_atom": -1.596, "energy_above_hull_meV_per_atom": 0, "cohesive_energy_eV_per_atom": 4.35, "band_gap_eV": 1.19, "gap_is_direct": true, "least_direct_gap_eV": 1.19, "density_g_per_cm3": 4.2, "volume_Å3_per_atom": 19.12, "magnetic_order": "antiferromagnetic", "kind_of_order_is_decided_in_this_method": true, "net_moment_μB_per_formula_unit": 0.0, "formation_energy_with_spin_orbit_eV_per_atom": -1.609, "band_gap_with_spin_orbit_eV": 0.93, "dimensions_of_bonding": 3, "is_polar": false, "nearest_neighbours_Å": {"U–S": 2.53, "Li–S": 2.58}, "neighbours": {"Li1": "6 S (2 at 2.58, 2 at 2.63 and 2 at 2.88 Å) [LiS₆ octahedron, uneven bonds, angles 83 to 95°]", "Li2": "6 S (2 at 2.58, 2 at 2.73 and 2 at 2.77 Å) [LiS₆ octahedron, angles 86 to 95°]", "Li3": "6 S (2 at 2.60, 2 at 2.75 and 2 at 2.77 Å) [LiS₆ octahedron, angles 84 to 93°]", "U": "6 S (2 at 2.53, 2 at 2.65 and 2 at 2.68 Å) [US₆ octahedron, angles 83 to 94°]", "S1": "1 U at 2.53 Å and 5 Li at 2.58 to 2.77 Å", "S2": "2 U at 2.65 and 2.68 Å and 4 Li at 2.73 to 2.88 Å"}, "shortest_distances_of_other_pairs_Å": {"Li–Li": 3.48, "Li–U": 3.57, "U–U": 3.98}, "lowest_mixture_of_other_formulas": [{"formula": "Li4US5", "space_group": "I4/m", "share_of_atoms": 0.625, "formation_energy_eV_per_atom": -1.481, "structure_is_from": "Alexandria"}, {"formula": "Li2US3", "space_group": "C2/m", "share_of_atoms": 0.375, "formation_energy_eV_per_atom": -1.695, "structure_is_from": "the Materials Project"}], "energy_above_that_mixture_meV_per_atom": -35}, "structure": {"cell": {"a": 6.484, "b": 7.569, "c": 6.649, "beta": 110.38}, "sites": [["Li", "2e", 0, 0.1029, 0.25], ["Li", "2e", 0, 0.6433, 0.25], ["Li", "2f", 0.5, 0.884, 0.25], ["U", "2f", 0.5, 0.356, 0.25], ["S", "4g", 0.2472, 0.1267, 0.0106], ["S", "4g", 0.261, 0.3866, 0.4995]], "relaxed_in": "r²SCAN", "before_relaxation": {"source": "a guess, made by putting other elements into another crystal's structure, and relaxing or resizing it with learned potentials", "space_group": "P2/c", "cell": {"a": 6.47, "b": 7.547, "c": 6.653, "beta": 110.67}, "sites": [["Li", "2e", 0, 0.1063, 0.25], ["Li", "2e", 0, 0.6416, 0.25], ["Li", "2f", 0.5, 0.8801, 0.25], ["U", "2f", 0.5, 0.3545, 0.25], ["S", "4g", 0.2457, 0.1245, 0.0095], ["S", "4g", 0.2604, 0.3865, 0.4983]]}}, "notes_on_the_results": {"notes": ["Through its 6 S, Li1 shares edges with 10 Li and 2 U, and corners with 2 Li (Li–S–Li 174°) and 4 U. Through its 6 S, Li2 shares edges with 8 Li and 4 U, and corners with 4 Li (Li–S–Li 176°) and 2 U. Through its 6 S, Li3 shares edges with 8 Li and 4 U, and corners with 6 Li (Li–S–Li 174 to 176°). Through its 6 S, U shares edges with 10 Li and 2 U, and corners with 6 Li.", "Another structure of this formula, one from Alexandria in space group I4/mmm, lies 13 meV per atom above the crystal.", "The relaxed crystal is itself among the listed phases, one built by analogy with a form of K₃US₄."]}, "run_times": {"relaxation_and_ground_state": ["The learned potential PET-OMat, first guess at the structure, which DFT may not use (16 atoms): 10 s on 4 vCPUs (AMD EPYC).", "r²SCAN single point, 6 runs (16 atoms): from 16 s (40 k-points, light settings) to 42 s (40 k-points, spin-polarised, light settings) on 4 vCPUs (Intel Xeon), summing to 2.9 min.", "r²SCAN single point, 10 runs (spin-polarised): from 8 s (16 atoms, 128 k-points) to 31 s (32 atoms, 20 k-points, light settings) on 16 vCPUs, summing to 2.9 min.", "r²SCAN relaxation (16 atoms, 60 k-points, spin-polarised, 8 steps): 2.9 min on 16 vCPUs (Intel Xeon).", "r²SCAN single point with band energies, 4 runs (32 atoms, spin-polarised): from 11 s (12 k-points, bands at 12 k-points) to 41 s (64 k-points, bands at 49 k-points) on 16 vCPUs, summing to 2.0 min.", "r²SCAN+SOC single point with band energies, 2 runs (32 atoms, 12 k-points): 45 s (with a search for the band edges over many further k-points) and 46 s (bands at 12 k-points) on 16 vCPUs (Intel Xeon).", "Together these used 2.7 vCPU-hours."]}}